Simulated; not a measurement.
{"formula": "FeRu6Al5", "space_group": "Cmmm", "property": "magnetic ground state among collinear orders", "method": {"name": "r²SCAN", "program": "dft", "known_error": "On metals of V to Ni other than oxides and halides in our tests, it told rightly whether a magnet has a net moment or is an antiferromagnet in 82 of 96, made strong magnets' net moments 14% too large on average, and gave moments to 13 of 22 that have no magnetic order. Its competing phases and elements may have used any of our builds. Put on one zero, their energies agreed within 0.13 meV per atom in nine of ten, but about one magnetic run in fifty ended in another state."}, "notes": ["The moments are spins alone, and a site's is that within a sphere whose radius is about 0.4 of its atom's shortest bond.", "A label such as Ru1 counts that element's sites, in the structure's order.", "r²SCAN puts the magnetic metals Cr, Fe and Co too low in energy beside many of their compounds, so one that has been made can seem unstable, most of all where that element is among its competing phases.", "Plain r²SCAN's moments in the antiferromagnetic metals that we tested were about right where the measured ones are large, but 1 to 2 μB too high where those are about 2 μB or less. Plain r²SCAN also gives moments, small or large, to many metals that have no magnetic order."], "caution": "Some of these results are doubtful; see the notes after them.", "structure": {"cell": {"a": 4.208, "b": 12.625, "c": 5.95}, "sites": [["Fe", "2a", 0, 0, 0], ["Ru", "4l", 0, 0.5, 0.2463], ["Ru", "8n", 0, 0.1649, 0.2498], ["Al", "2d", 0, 0, 0.5], ["Al", "4i", 0, 0.3324, 0], ["Al", "4j", 0, 0.3342, 0.5]], "relaxed_in": "r²SCAN", "starting_structure": "a guess, made by putting other elements into another crystal's structure, and relaxing or resizing it with learned potentials"}, "values": {"magnetic_order": "antiferromagnetic", "kind_of_order_is_decided_in_this_method": true, "net_moment_μB_per_formula_unit": 0.0, "site_moments_μB": {"Fe": [2.88, -2.88], "Ru1": [0.11, -0.11], "Ru2": [0.06, -0.06]}, "list_of_orders": [{"order": "the ground state's order (spins opposed in none of the Fe–Fe pairs at 4.21 Å, all at 5.96 Å and all at 6.65 Å)", "energy_meV_per_magnetic_atom": -51}, {"order": "spins opposed in all of the Fe–Fe pairs at 4.21 Å, all at 5.96 Å and half at 6.65 Å", "energy_meV_per_magnetic_atom": -49}, {"order": "spins opposed in none of the Fe–Fe pairs at 4.21 Å, all at 5.96 Å and none at 6.65 Å", "energy_meV_per_magnetic_atom": -34}, {"order": "spins opposed in all of the Fe–Fe pairs at 4.21 Å, none at 5.96 Å and half at 6.65 Å", "energy_meV_per_magnetic_atom": -22}, {"order": "parallel spins", "energy_meV_per_magnetic_atom": 0}]}, "ground_state": {"method": "r²SCAN", "program": "dft", "energy_above_hull_meV_per_atom": 4}, "notes_on_the_results": {"notes": ["By their coarse meshes of k-points, the list's energies can be several meV off.", "Spins are parallel out to 4.21 Å, and opposed in all of the Fe–Fe pairs at 5.95 Å and in all at 6.65 Å.", "This is the lowest state found from seven collinear starts. The list's distances and energies, per Fe, are from rougher runs with fewer k-points, on the structure relaxed from parallel spins. With the two compared states relaxed and with the full k-points, this state lies 49 meV per Fe below parallel spins. The list leaves out further states, from −13.3 up."]}}